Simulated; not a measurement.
{"material": "amorphous In₂O₃", "defect": "Se in place of O", "method": "These results are calculated by density functional theory, in the hybrid HSE06 unless a key names another functional. The film is modelled by 6 periodic cells, with no surface, which were chosen from 8 for a low energy and a wide gap. First the learned potential PET-MAD-S 1.6 quenched them from the melt at about 60 K/ps, with springs to keep hot anions from pairing. r²SCAN then aged each by keeping whichever of over 100 local disturbances lowered it, and r²SCAN+rVV10 relaxed it to zero stress. Plain r²SCAN then relaxed its atoms once more. Each site is a random O atom of a cell. The film only relaxes about the defect, and isn't melted or annealed with it, so an impurity that was there during growth may be bonded otherwise. Our plane-wave PAW DFT code relaxed each charge at fixed volume and spin, first in r²SCAN (500 eV) from distorted starts and from the neighbouring charges' structures, and then in HSE06 (450 eV) from the best of those, at the k-point (¼, ¼, ¼), with Γ too for the band edges. Spin–orbit coupling and zero-point motion are left out. Charged cells have Kumagai and Oba's correction, and vertical levels that of Gake et al., both in our own code, with the film's dielectric constants from perturbation theory in r²SCAN, at Γ in one to three of its cells.", "known_error": "In our tests, mostly on vacancies, H and main-group guests in oxides and nitrides, a site's thermodynamic level in HSE06 moved by 0.05 eV in VASP at the same structures (root mean square), by 0.2 in a cell four times as large, and by 0.2 with 60% more starts, which moved a mean of six sites by 0.1. Most hardly moved, and a few by 1 eV or more. Those starts moved HSE06's vertical levels by 0.4 eV, and formation energies in both HSE06 and r²SCAN by 0.2, apart from two sites in Si₃N₄. Where we compared them, HSE06's gaps of such cells lay from about 1.5 eV under measured ones (SiO₂ and AlN) to about 1 over (Nb₂O₅), so whether a level near an edge is in a real film's gap isn't settled.", "check_against_measurements": "In HSE06, eleven vertical levels in amorphous oxides were 0.9 eV from measured absorption, photoemission and detrapping energies (root mean square), which misses our bar of 0.6, though an absorption also has the attraction that these leave out. The error in a change was 1.2 eV, against 2.1 for predicting none. HSE06's thermodynamic levels in two silicate glasses failed against redox potentials in melts: under 80% of pairs were in order, and changes were worse than predicting none. A melt compensates each charge and these cells don't, and the errors follow the defect's charge, by about 1 eV for each unit.", "definitions": "A level is the Fermi level at which two relaxed charges are equal in energy, whatever barrier lies between them. A vertical level keeps the atoms of its first charge, and has no attraction between electron and hole. Each method's edges are its own highest filled and lowest empty levels of the same cell with nothing added. They can be tail states, and they and the film's own traps can lie on the miscoordinated atoms that a fast quench leaves. U is the level at which a charge gains an electron less that at which it loses one. It is given only at sites where every carrier is on or beside the defect, so its mean needn't be the difference of the mean levels. A carrier counts as spread if under about half of it lies in a sphere of 15 atoms' volume. So small a cell can't hold a shallow, hydrogen-like state. A state with no unpaired electron is spin-restricted. Each method has its own state of each charge, which is the lowest that it found, except that one with a spread carrier has to be 0.7 eV lower to count, and one with a carrier trapped elsewhere 0.5 eV. Charges that weren't tried can be lower, as the film itself can trap further carriers. A bond is any contact within 0.45 Å of the covalent radii's sum that no third atom bridges at over 80°. Formation energies have the Fermi level at the method's own valence edge, and exchange atoms with trigonal Se and O₂ molecules. They leave out what the glass itself gained, where undoing the defect shows a gain. An atom's spin or share is that in its Voronoi cell.", "charges_tried": ["+2", "+1", "0", "−1"], "site": "2 of 6", "place_angstrom": [3.68, 10.12, 9.2], "bonds_of_the_O_that_was_there_in_r2scan": "In at 2.05, In at 2.06, In at 2.12 Å", "the_host_cells_atoms_by_number_of_bonds_in_r2scan": {"In": {"5": 19, "6": 22, "7": 1}, "O": {"3": 18, "4": 45}}, "structure_before_relaxing_made_from_the_r2scan_host": {"lattice_angstrom": [[11.011, 0.068, -0.165], [0.068, 11.144, -0.133], [-0.165, -0.133, 11.095]], "positions_angstrom": {"In1": [7.03, -0.02, 6.07], "In2": [4.35, 1.04, 2.38], "In3": [1.5, 3.74, 6.11], "In4": [4.07, 0.59, 5.66], "In5": [9.76, 1.9, 5.85], "In6": [2.06, 3.99, 1.46], "In7": [8.96, 6.76, 9.19], "In8": [4.43, 3.68, 4.16], "In9": [1.28, 1.37, 3.25], "In10": [10.32, 9.56, 10.02], "In11": [4.22, 0.92, 9.65], "In12": [7.34, 2.62, 3.41], "In13": [8.69, 1.76, 9.04], "In14": [-0.02, 4.13, 9.11], "In15": [7.25, 8.34, 1.1], "In16": [4.7, 8.83, 3.57], "In17": [3.18, 4.11, 9.5], "In18": [10.09, 4.4, 3.82], "In19": [7.63, 0.73, 0.72], "In20": [4.25, 5.98, 6.35], "In21": [1.49, 9.85, 4.96], "In22": [9.9, 9.94, 6.85], "In23": [6.92, 6.03, 3.45], "In24": [5.56, 6.45, 9.33], "In25": [1.92, 6.56, 4.07], "In26": [0.68, 6.75, 7.15], "In27": [6.13, 3.58, 0.26], "In28": [6.62, 7.95, 6.31], "In29": [1.81, 6.92, 10.54], "In30": [9.26, 10.92, 3.19], "In31": [5.74, 3.12, 7.5], "In32": [9.79, 3.22, 0.81], "In33": [9.64, 7.81, 4.27], "In34": [10.13, 6.5, 1.19], "In35": [7.06, 9.64, 9.37], "In36": [8.12, 4.97, 6.66], "In37": [1.24, 9.05, 1.87], "In38": [1.43, 0.95, 7.62], "In39": [1.14, 0.89, 10.77], "In40": [4.53, 5.98, 1.22], "In41": [3.15, 8.77, 7.74], "In42": [4.33, 9.76, 0.11], "O43": [5.11, 10.19, 2.05], "O44": [9.52, 5.24, 10.54], "O45": [8.65, 11.01, 9.92], "O46": [2.85, 0.16, 3.95], "O47": [2.54, 7.28, 6.13], "O48": [4.61, 4.86, 8.09], "O49": [2.59, 8.57, 3.64], "O50": [8.52, 7.2, 2.42], "O51": [8.08, 10.14, 1.71], "O52": [0.18, 7.49, 3.02], "O53": [2.35, 1.99, 9.32], "O54": [7.79, 3.33, 7.94], "O55": [5.53, 1.05, 7.16], "O56": [5.88, -0.08, 10.57], "O57": [8.72, 9.61, 4.87], "O58": [3.71, 6.19, 10.29], "O59": [3.35, 0.65, 0.51], "O60": [6.16, 1.99, 1.69], "O61": [5.39, 7.1, 4.83], "O62": [9.91, 8.45, 8.28], "O63": [7.83, 2.53, 10.87], "O64": [9.98, 5.62, 7.68], "O65": [8.27, 4.38, 2.69], "O66": [6.4, 5.63, 0.02], "O67": [8.12, 6.62, 5.2], "O68": [0.27, 2.66, 4.56], "O69": [1.69, 4.87, 7.91], "O70": [3.0, 2.7, 2.93], "O71": [0.55, 10.55, 0.57], "O72": [0.06, 2.7, 7.42], "O73": [5.48, 9.96, 5.2], "O74": [7.41, 9.51, 7.35], "O75": [1.59, 7.82, 8.71], "O76": [5.72, 7.46, 2.23], "O77": [2.99, 4.85, 5.04], "O78": [5.36, 1.8, 4.26], "O79": [8.74, 3.63, 5.21], "O80": [0.32, 10.54, 3.27], "O81": [2.81, 2.13, 6.41], "O82": [2.68, 5.85, 2.25], "O83": [4.92, 7.66, 7.63], "O84": [0.08, 0.13, 6.09], "O85": [0.31, 5.56, 5.18], "O86": [8.73, 0.65, 7.25], "O87": [5.87, 4.4, 5.75], "O88": [5.76, 8.32, 10.48], "O89": [10.94, 4.69, 1.92], "O90": [8.12, 1.07, 4.62], "O91": [10.43, 2.46, 10.0], "O92": [9.04, 1.66, 2.17], "O93": [0.21, 7.83, 0.25], "O94": [3.97, 3.93, 0.47], "O95": [0.08, 8.41, 5.86], "O96": [0.82, 2.22, 1.38], "O97": [8.41, 8.28, 10.51], "O98": [1.36, 4.76, 10.62], "O99": [7.26, 6.47, 7.96], "O100": [0.39, 10.95, 8.88], "O101": [2.91, 8.42, 0.78], "O102": [5.14, 2.74, 9.5], "O103": [5.55, 4.65, 2.72], "O104": [2.72, 10.44, 6.56], "Se105": [3.68, 10.12, 9.2]}}, "gap_in_hse06_ev": 2.09, "gap_in_r2scan_ev": 1.08, "levels": [{"charges": "+2/+1", "above_valence_edge_in_hse06_ev": 2.65, "below_conduction_edge_in_hse06_ev": -0.56, "above_valence_edge_in_r2scan_ev": 1.6, "notes_on_hse06": ["Here it lies above the conduction edge, so charge +1 is at best metastable."]}, {"charges": "+1/0", "above_valence_edge_in_hse06_ev": 1.36, "below_conduction_edge_in_hse06_ev": 0.73, "above_valence_edge_in_r2scan_ev": 0.62}, {"charges": "0/−1", "above_valence_edge_in_hse06_ev": null, "below_conduction_edge_in_hse06_ev": null, "notes_on_hse06": ["Here there is no value, as a carrier is spread over the cell at charge −1."]}, {"charges": "+2/0", "above_valence_edge_in_hse06_ev": 2.01, "below_conduction_edge_in_hse06_ev": 0.08, "above_valence_edge_in_r2scan_ev": 1.11}], "vertical_levels": [{"from_charge": "+1", "to_charge": "+2", "above_valence_edge_in_hse06_ev": 0.2, "below_conduction_edge_in_hse06_ev": 1.89}, {"from_charge": "+1", "to_charge": "0", "above_valence_edge_in_hse06_ev": 2.4, "below_conduction_edge_in_hse06_ev": -0.31, "notes_on_hse06": ["Here it lies within the conduction band."]}, {"from_charge": "0", "to_charge": "+1", "above_valence_edge_in_hse06_ev": 0.39, "below_conduction_edge_in_hse06_ev": 1.7}], "u_by_charge_in_hse06_ev": {"+1": -1.29}, "states_in_hse06": [{"charge": "+2", "unpaired_electrons": 0, "carriers": "on or beside the defect", "lowest_of_the_charges_tried_at_fermi_levels": "below 2.01 eV", "formation_energy_in_r2scan_ev": 1.08, "correction_included_in_hse06_ev": 0.7, "bonds_of_the_added_Se": "O at 1.87, In at 2.63, In at 2.65 Å", "new_bonds_between_anions": ["O88–Se105 at 1.87 Å"], "unpaired_electrons_tried_in_either_method": [0, 2], "starts": {"HSE06": 1, "r²SCAN": 18}, "largest_force_ev_per_angstrom": 0.011, "relaxed_positions_of_atoms_that_moved_over_0.15_angstrom": {"In2": [4.43, 1.06, 2.57], "In4": [4.04, 0.52, 5.79], "In7": [8.85, 6.81, 9.1], "In10": [10.48, 9.74, 10.06], "In11": [4.13, 1.62, 10.25], "In15": [7.24, 8.55, 1.09], "In17": [3.03, 4.37, 9.45], "In22": [9.74, 9.84, 6.78], "In23": [6.96, 6.06, 3.27], "In27": [6.37, 3.66, 0.36], "In29": [1.75, 7.06, 10.55], "In32": [9.88, 3.12, 0.9], "In35": [7.19, 9.72, 9.16], "In41": [3.07, 8.59, 7.73], "In42": [4.28, 9.84, 0.38], "O43": [5.06, 10.23, 2.27], "O44": [9.5, 5.38, 10.42], "O50": [8.49, 7.21, 2.26], "O51": [8.55, 10.05, 1.58], "O53": [2.3, 2.17, 9.41], "O54": [7.93, 3.38, 7.89], "O55": [5.68, 1.19, 6.94], "O56": [6.13, -1.07, 11.2], "O57": [8.76, 9.59, 4.72], "O58": [3.73, 6.37, 10.26], "O62": [9.56, 8.71, 8.57], "O63": [7.98, 2.49, 10.99], "O67": [8.12, 6.58, 5.03], "O71": [0.6, 10.66, 0.69], "O74": [7.53, 9.42, 7.1], "O75": [1.4, 7.81, 8.68], "O76": [5.7, 7.57, 2.11], "O78": [5.51, 1.91, 4.22], "O84": [0.03, 0.06, 6.23], "O88": [3.91, 9.54, 9.41], "O93": [0.08, 7.96, 0.26], "O94": [3.96, 3.77, 0.23], "O97": [7.25, 7.82, 10.1], "O98": [1.32, 4.93, 10.65], "O99": [7.24, 6.39, 7.76], "O100": [0.64, 10.98, 9.05], "O102": [5.74, 2.61, 9.59], "O104": [2.65, 10.32, 6.64], "Se105": [4.88, 10.83, 8.46]}}, {"charge": "+1", "unpaired_electrons": 1, "carriers": "on or beside the defect", "formation_energy_in_r2scan_ev": 2.68, "correction_included_in_hse06_ev": 0.27, "bonds_of_the_added_Se": "In at 2.58, In at 2.65, In at 2.79, In at 2.83 Å", "atoms_with_most_spin": [{"atom": "Se105", "spin": 0.48}, {"atom": "O56", "spin": 0.23, "from_the_added_atom_angstrom": 2.5, "bonds": "In at 2.15, In at 2.20, In at 2.22, In at 2.33 Å"}, {"atom": "O104", "spin": 0.12, "from_the_added_atom_angstrom": 2.7, "bonds": "In at 2.10, In at 2.10, In at 2.23, In at 2.33 Å"}], "other_minima": [{"uncorrected_energy_over_this_in_hse06_ev": 0.09, "unpaired_electrons": 1}, {"uncorrected_energy_over_this_in_hse06_ev": 0.29, "unpaired_electrons": 1}], "unpaired_electrons_tried_in_either_method": [1], "starts": {"HSE06": 3, "r²SCAN": 25}, "largest_force_ev_per_angstrom": 0.011, "relaxed_positions_of_atoms_that_moved_over_0.15_angstrom": {"In11": [4.13, 1.51, 10.35], "In17": [3.02, 4.24, 9.43], "In27": [6.28, 3.71, 0.33], "In41": [3.1, 8.58, 7.57], "O53": [2.29, 2.09, 9.43], "O55": [5.7, 1.21, 6.9], "O56": [5.74, -0.11, 10.81], "O59": [3.22, 0.55, 0.67], "O63": [7.92, 2.58, 10.98], "O71": [0.38, 10.58, 0.62], "O83": [4.88, 7.51, 7.59], "O94": [3.95, 3.66, 0.25], "O100": [0.51, 10.92, 8.97], "O102": [5.61, 2.62, 9.58], "O103": [5.48, 4.75, 2.61], "Se105": [4.39, 10.52, 8.66]}}, {"charge": "0", "unpaired_electrons": 0, "lowest_of_the_charges_tried_at_fermi_levels": "above 2.01 eV", "formation_energy_in_r2scan_ev": 3.3, "bonds_of_the_added_Se": "In at 2.49, In at 2.63, In at 2.63, In at 2.66 Å", "other_minima": [{"uncorrected_energy_over_this_in_hse06_ev": 0.09, "unpaired_electrons": 0}], "unpaired_electrons_tried_in_either_method": [0], "starts": {"HSE06": 2, "r²SCAN": 14}, "largest_force_ev_per_angstrom": 0.011, "relaxed_positions_of_atoms_that_moved_over_0.15_angstrom": {"In1": [7.24, -0.17, 5.98], "In2": [4.43, 1.01, 2.52], "In10": [9.73, 9.44, 10.58], "In11": [4.06, 1.52, 10.43], "In17": [3.09, 4.27, 9.42], "In22": [10.25, 10.02, 7.34], "In26": [0.64, 6.61, 7.05], "In27": [6.25, 3.72, 0.28], "In35": [6.52, 10.08, 9.15], "In38": [1.62, 0.97, 7.65], "In39": [0.94, 0.85, 10.75], "In41": [3.04, 8.57, 7.47], "In42": [4.39, 9.82, 0.25], "O43": [5.26, 10.19, 2.15], "O45": [8.34, 11.0, 9.87], "O47": [2.52, 7.14, 6.01], "O50": [8.44, 7.2, 2.57], "O51": [8.41, 10.13, 1.41], "O53": [2.25, 2.13, 9.47], "O55": [5.8, 1.05, 6.96], "O56": [5.69, 0.1, 10.93], "O57": [8.59, 9.63, 4.56], "O59": [3.15, 0.57, 0.79], "O60": [6.16, 2.14, 1.75], "O62": [9.75, 8.57, 8.7], "O65": [8.18, 4.41, 2.86], "O71": [0.36, 10.55, 0.59], "O75": [1.53, 7.72, 8.58], "O79": [8.86, 3.6, 5.31], "O81": [2.96, 2.11, 6.48], "O83": [4.85, 7.52, 7.58], "O86": [8.85, 0.59, 7.32], "O88": [5.9, 8.46, 10.45], "O93": [0.28, 7.81, 0.42], "O94": [3.96, 3.74, 0.28], "O95": [-0.04, 8.44, 6.04], "O97": [8.54, 7.7, 10.99], "O100": [0.62, 10.93, 8.83], "O102": [5.48, 2.65, 9.54], "O103": [5.47, 4.79, 2.64], "O104": [2.73, 10.31, 6.35], "Se105": [3.94, 10.44, 8.84]}}, {"charge": "−1", "unpaired_electrons": 1, "carriers": "some spread over the cell", "bonds_of_the_added_Se": "In at 2.49, In at 2.63, In at 2.63, In at 2.67 Å", "atoms_with_most_spin": [{"atom": "In30", "spin": 0.02, "from_the_added_atom_angstrom": 7.5, "bonds": "O at 2.09, O at 2.10, O at 2.11, O at 2.13, O at 2.19 Å"}], "unpaired_electrons_tried_in_either_method": [1], "starts": {"HSE06": 4, "r²SCAN": 16}, "largest_force_ev_per_angstrom": 0.01, "relaxed_positions_of_atoms_that_moved_over_0.15_angstrom": {"In1": [7.25, -0.18, 5.98], "In2": [4.44, 1.01, 2.52], "In4": [4.2, 0.52, 5.71], "In10": [9.73, 9.44, 10.58], "In11": [4.06, 1.52, 10.44], "In17": [3.1, 4.27, 9.42], "In22": [10.26, 10.02, 7.34], "In26": [0.65, 6.61, 7.05], "In27": [6.25, 3.72, 0.29], "In35": [6.52, 10.09, 9.15], "In38": [1.63, 0.97, 7.65], "In39": [0.94, 0.85, 10.75], "In41": [3.05, 8.57, 7.47], "In42": [4.39, 9.82, 0.26], "O43": [5.27, 10.19, 2.15], "O45": [8.34, 11.01, 9.87], "O47": [2.52, 7.14, 6.01], "O50": [8.44, 7.21, 2.56], "O51": [8.41, 10.13, 1.4], "O53": [2.25, 2.13, 9.47], "O55": [5.81, 1.04, 6.97], "O56": [5.69, 0.1, 10.93], "O57": [8.59, 9.63, 4.57], "O59": [3.16, 0.57, 0.8], "O60": [6.16, 2.14, 1.76], "O62": [9.76, 8.56, 8.7], "O65": [8.2, 4.41, 2.84], "O71": [0.36, 10.55, 0.59], "O75": [1.54, 7.72, 8.58], "O79": [8.87, 3.59, 5.3], "O81": [2.98, 2.11, 6.49], "O86": [8.86, 0.59, 7.32], "O88": [5.89, 8.47, 10.45], "O93": [0.28, 7.81, 0.41], "O94": [3.96, 3.74, 0.28], "O95": [-0.03, 8.44, 6.04], "O97": [8.54, 7.7, 10.99], "O100": [0.62, 10.93, 8.82], "O102": [5.46, 2.67, 9.54], "O103": [5.48, 4.78, 2.63], "O104": [2.74, 10.31, 6.35], "Se105": [3.92, 10.44, 8.85]}}]}